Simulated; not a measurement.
{"property": "hyperfine couplings of a paramagnetic defect, as ESR and ENDOR would see them", "host": "crystalline InGaZnO₄, with Ga and Zn ordered in rows", "formula": "InGaZnO4", "defect": "Zn on a site of Ga next to Zn on a site of Ga", "symbol": "Zn_Ga–Zn_Ga", "charge": 0, "spin_S": "1", "method": "Every coupling is calculated by DFT, and not measured, in the plane-wave PAW program VASP 6.6.1 (a patched build), with the tensors as in Szász, Hornos, Marsman and Gali (Phys. Rev. B 88, 075202). Each is under its method's name: the screened hybrid HSE06; DD-PBE0, an unscreened hybrid with a share of 1/ε∞ = 0.247 of exact exchange (with ε∞ from r²SCAN in our DFT code); the meta-GGA r²SCAN; or the GGA PBEsol. With less exact exchange a trapped carrier tends to spread further. The cell has 168 sites, on r²SCAN's lattice from our DFT code, with the Γ point alone, a cutoff of 405 eV and the PAW files Ga_d_GW, In_d, O and Zn_GW. The starting structure and the spin came from an earlier search over sites, shapes and spins, in r²SCAN and HSE06 in our DFT code. HSE06 relaxed it at that spin, aiming at forces under 0.05 eV/Å. Each method was then made self-consistent at that one structure and spin, from HSE06's orbitals. The contact term includes VASP's perturbative term for the core's polarisation at O, which VASP finds with a GGA's potential in every method. It leaves out the frozen core's polarisation at Ga, In and Zn. No zero-field splitting is given, since this method can't give one for spins on heavier atoms or on separate anions. The calculation is scalar-relativistic, with no spin–orbit coupling, and so has no g shift and no orbital term. It has no vibrations either. Nuclear spins, moments and abundances are from EasySpin's table, after Stone (IAEA INDC(NDS)-0658 and 0650). For Zn the quadrupole moment is from Stone's later table (INDC(NDS)-0833).", "lab_check": "For nuclei other than transition-metal guests' own, the method passed its check against 73 measured couplings of 45 centres: HSE06's median error in a coupling's size was 7%, with 65 within 30%. DD-PBE0's was 7%, r²SCAN's 10% and PBEsol's 19%. HSE06's median error in 16 measured quadrupole couplings' sizes was 8%, and 58 of 71 centres had the point group of their source's model. Signs weren't checked, and many of the measured values were read from abstracts or from others' tables. Another 8 measured centres have no finished calculation.", "known_error": "In tests in HSE06 on a few centres, the largest coupling of the atom with the most spin changed by up to 7% in a cell twice as large (5 centres, in SiC, AlN, Si₃N₄ and HfO₂), by up to 3% with a higher cutoff and finer grids (9 centres), and by under 1% when relaxed further (10). In the first two of those tests, weaker couplings changed by up to 11% and 6%. All of those were at the Γ point. For five more centres in smaller cells of InGaZnO₄, In₂O₃ and ZnO, three of them at a mean-value point, the higher cutoff and finer grids changed none by over 4%. In narrower gaps the spin reaches further, and the errors are larger: for Se⁺ in Si, in PBEsol, 512 sites on a mesh changed the nearest Si's coupling by about 20%, and a weaker one by over a factor of two. Each PAW file was tested on a few small radicals or free ions, against all-electron X2C in PySCF in the same functional, with the coupling's operator by our own code. Each isotope below has VASP's error in a for the worst test with s-like spin, and for the worst with pure p or d spin, whose a comes from polarisation alone, where there was such a test. Those errors are percentages of the all-electron HSE06 value, and a positive one lies on the side away from zero. With p or d spin, much of r²SCAN's and PBEsol's difference from HSE06 in a is this error in the core's treatment, so b and the atoms' spins compare the functionals more fairly. The field gradients weren't tested in that way. Quadrupole couplings of B, Zn, Ga, Ge and In may be somewhat off. Searching 61 defects again, with three times the random moves, found a lower state at 7 of their 183 stable charges (4%).", "definitions": "Couplings are for H = S·A·I, with the state's whole spin S, and include the sign of the isotope's magnetic moment. The isotropic part a is the contact term. The axial part b is half of the dipolar principal value of largest size, so an axial tensor has a + 2b along its axis and a − b across it. At g = 2, 28.0 MHz splits a line by 1 mT. Vzz is the electric field gradient's principal value of largest size, and η is |Vxx − Vyy|/|Vzz|. In the methods other than HSE06, b and Vzz are from the principal values whose axes lie nearest to HSE06's. An atom's spin is the net spin, in electrons, of all the space that is nearer to it than to any other atom, so a vacancy's is shared among its neighbours. The parts by angular momentum are those within its PAW sphere, which misses much of a diffuse orbital and can take in some of a neighbour's. Places are in Å from the defect's middle. They and the axes are in the Cartesian frame of the primitive cell below. A small v is a vacancy.", "notes": ["In PBEsol the spin has clearly less symmetry than the point group given, so the values there are means over unlike nuclei or directions.", "In PBEsol a level is partly filled, or a filled one lies above an empty one, so there the state isn't a gapped ground state at this spin."], "structure_in_HSE06": {"in_words": "One Zn lies on a 5-fold site of Ga, with 5 O at 1.93 to 2.48 Å. One Zn lies on a 5-fold site of Ga, with 5 O at 1.93 to 2.47 Å. Those two atoms are 3.53 Å apart.", "atoms_as_element_x_y_z_spin": ["Zn -0.93 -0.54 1.39 0.02", "Zn 0.93 0.54 -1.39 0.02", "O -0.83 -0.48 3.32 0.04", "O 0.83 0.48 -3.32 0.04", "O 2.49 -0.54 -0.92 0.03", "O -2.49 0.54 0.92 0.03", "O -0.78 -2.43 0.91 0.03", "O 0.78 2.43 -0.92 0.03", "O 0.78 0.45 1.07 0.82", "O -0.79 -0.46 -1.08 0.82"]}, "spin_on_all_atoms_by_element": {"HSE06": {"Ga": 0.0, "In": -0.01, "O": 1.98, "Zn": 0.03}, "DD-PBE0": {"Ga": 0.0, "In": -0.01, "O": 1.97, "Zn": 0.03}, "r²SCAN": {"Ga": 0.0, "In": -0.01, "O": 1.87, "Zn": 0.14}, "PBEsol": {"Ga": 0.0, "In": 0.0, "O": 1.77, "Zn": 0.23}}, "isotopes": {"⁶⁷Zn": {"I": "5/2", "γ/2π_MHz/T": 2.669, "Q_barn": 0.122, "natural_abundance_percent": 4.1, "tests_on_radicals": {"with s-like spin": {"all_electron_a_in_HSE06_MHz": 577, "VASP's_error_percent": {"HSE06": -2, "r²SCAN": -1, "PBEsol": 0}}, "VASP's_error_in_b_in_HSE06_percent": 3}}, "¹⁷O": {"I": "5/2", "γ/2π_MHz/T": -5.774, "Q_barn": -0.0256, "natural_abundance_percent": 0.038, "tests_on_radicals": {"with s-like spin": {"all_electron_a_in_HSE06_MHz": -275, "VASP's_error_percent": {"HSE06": 3, "r²SCAN": 15, "PBEsol": 6}}, "with pure p spin": {"all_electron_a_in_HSE06_MHz": -58.8, "VASP's_error_percent": {"HSE06": 5, "r²SCAN": 69, "PBEsol": 19}}, "VASP's_error_in_b_in_HSE06_percent": 2}}, "¹¹⁵In": {"I": "9/2", "γ/2π_MHz/T": 9.386, "Q_barn": 0.77, "natural_abundance_percent": 95.71, "tests_on_radicals": {"with s-like spin": {"all_electron_a_in_HSE06_MHz": 3007, "VASP's_error_percent": {"HSE06": -3, "r²SCAN": 0, "PBEsol": 1}}, "with pure p spin": {"all_electron_a_in_HSE06_MHz": -489, "VASP's_error_percent": {"HSE06": -3, "r²SCAN": 2, "PBEsol": -2}}, "VASP's_error_in_b_in_HSE06_percent": 0}}, "⁶⁹Ga": {"I": "3/2", "γ/2π_MHz/T": 10.248, "Q_barn": 0.171, "natural_abundance_percent": 60.108, "tests_on_radicals": {"with s-like spin": {"all_electron_a_in_HSE06_MHz": 1783, "VASP's_error_percent": {"HSE06": -1, "r²SCAN": -3, "PBEsol": 0}}, "with pure p spin": {"all_electron_a_in_HSE06_MHz": -310, "VASP's_error_percent": {"HSE06": 22, "r²SCAN": 31, "PBEsol": 5}}, "VASP's_error_in_b_in_HSE06_percent": -2}}}, "about_the_shells": "No symmetry was imposed on the runs. The approximate point group has those of the crystal's operations that keep the nearby atoms within 0.07 Å (0.2 Å in a flexible network, if its bonds match), and the main spins and their couplings within 15%, in HSE06 or on a mesh if one was run. Spins and tensors are averaged over it, since the supercell and its k-point often have less symmetry than the defect. Where they split like nuclei by more than that, the group found is too low. A shell is the nuclei of one element that lie about as far from the defect's middle and whose principal values match within about 5% of the largest, by symmetry or by chance. Its values are their mean, and its place, neighbours and axis are those of one of them. Only the defect's own atoms, those with the most spin and the most strongly coupled are given, and none that lies nearly as close to the defect's image in the next cell. The values are for one frozen structure, whose spin can be gathered on fewer atoms than ESR finds. A real centre that hops or tunnels between like distortions shows their average, and one on another of the host's sites may differ.", "approximate_point_group": "C2h", "shells": [{"nucleus": "⁶⁷Zn", "count": 2, "role": "the defect's own", "place_Å": "-0.93 -0.54 1.39", "from_the_nearest_atom_with_the_most_spin_Å": 2.01, "neighbours": "4 O at 1.93 to 2.01 Å", "spin_on_each_atom": {"HSE06": 0.018, "DD-PBE0": 0.018, "r²SCAN": 0.043, "PBEsol": 0.05}, "spin_in_its_sphere_in_HSE06": {"s": -0.01, "p": -0.013, "d": 0.04}, "isotropic_a_MHz": {"HSE06": -20.3, "DD-PBE0": -20.1, "r²SCAN": -20.9, "PBEsol": -12.7}, "axial_b_MHz": {"HSE06": 1.95, "DD-PBE0": 1.95, "r²SCAN": 3.44, "PBEsol": 3.39}, "principal_values_in_HSE06_MHz": [-22.3, -22.2, -16.4], "axis_of_b_in_HSE06": "-0.11 -0.07 0.99", "quadrupole_coupling_eQVzz/h_MHz": {"HSE06": 12.4, "DD-PBE0": 12.4, "r²SCAN": 11.1, "PBEsol": 9.56}, "η_in_HSE06": 0.9}, {"nucleus": "¹⁷O", "count": 2, "role": "the one with the most spin in HSE06", "place_Å": "0.78 0.45 1.07", "neighbours": "3 Zn at 2.01 to 2.04 Å", "spin_on_each_atom": {"HSE06": 0.822, "DD-PBE0": 0.824, "r²SCAN": 0.649, "PBEsol": 0.483}, "spin_in_its_sphere_in_HSE06": {"s": 0.013, "p": 0.67}, "isotropic_a_MHz": {"HSE06": -26.8, "DD-PBE0": -26.4, "r²SCAN": -42.5, "PBEsol": -10.5}, "core's_part_of_a_in_HSE06_MHz": 53.5, "axial_b_MHz": {"HSE06": -59.9, "DD-PBE0": -60.2, "r²SCAN": -46.2}, "principal_values_in_HSE06_MHz": [-147, 35.8, 30.6], "axis_of_b_in_HSE06": "0.00 0.00 1.00", "quadrupole_coupling_eQVzz/h_MHz": {"HSE06": -13.2, "DD-PBE0": -13.3, "r²SCAN": -9.07, "PBEsol": -4.19}, "η_in_HSE06": 0.12}, {"nucleus": "¹⁷O", "count": 2, "place_Å": "0.83 0.48 -3.32", "from_the_nearest_atom_with_the_most_spin_Å": 2.92, "neighbours": "1 Zn at 1.93 Å and 3 In at 2.17 to 2.20 Å", "spin_on_each_atom": {"HSE06": 0.041, "DD-PBE0": 0.041, "r²SCAN": 0.067, "PBEsol": 0.065}, "spin_in_its_sphere_in_HSE06": {"s": 0.001, "p": 0.038}, "isotropic_a_MHz": {"HSE06": -3.45, "DD-PBE0": -3.46, "r²SCAN": -5.43, "PBEsol": -2.45}, "core's_part_of_a_in_HSE06_MHz": 3.16, "axial_b_MHz": {"HSE06": -3.49, "DD-PBE0": -3.45, "r²SCAN": -5.24, "PBEsol": -4.92}, "principal_values_in_HSE06_MHz": [-10.4, 0.4, -0.31], "axis_of_b_in_HSE06": "-0.34 -0.20 0.92", "quadrupole_coupling_eQVzz/h_MHz": {"HSE06": -1.0, "DD-PBE0": -0.99, "r²SCAN": -1.44, "PBEsol": -1.45}, "η_in_HSE06": 0.39}, {"nucleus": "¹¹⁵In", "count": 2, "place_Å": "-0.85 -0.49 -4.35", "from_the_nearest_atom_with_the_most_spin_Å": 3.27, "neighbours": "6 O at 2.16 to 2.21 Å", "spin_on_each_atom": {"HSE06": -0.002, "DD-PBE0": -0.002, "r²SCAN": -0.002, "PBEsol": -0.001}, "spin_in_its_sphere_in_HSE06": {"s": -0.001, "p": -0.001}, "isotropic_a_MHz": {"HSE06": -8.07, "DD-PBE0": -7.88, "r²SCAN": -14.8, "PBEsol": -17.0}, "axial_b_MHz": {"HSE06": -0.05, "DD-PBE0": -0.05, "r²SCAN": -0.09, "PBEsol": -0.12}, "principal_values_in_HSE06_MHz": [-8.17, -8.05, -8.0], "quadrupole_coupling_eQVzz/h_MHz": {"HSE06": 180, "DD-PBE0": 180, "r²SCAN": 173, "PBEsol": 177}, "η_in_HSE06": 0.29}, {"nucleus": "¹⁷O", "count": 4, "place_Å": "0.78 2.43 -0.92", "from_the_nearest_atom_with_the_most_spin_Å": 2.8, "neighbours": "1 Ga at 1.88 Å and 3 Zn at 1.95 to 2.20 Å", "spin_on_each_atom": {"HSE06": 0.03, "DD-PBE0": 0.03, "r²SCAN": 0.033, "PBEsol": 0.043}, "spin_in_its_sphere_in_HSE06": {"s": 0.001, "p": 0.028}, "isotropic_a_MHz": {"HSE06": -1.95, "DD-PBE0": -1.95, "r²SCAN": -0.69, "PBEsol": 0.05}, "core's_part_of_a_in_HSE06_MHz": 2.31, "axial_b_MHz": {"HSE06": -3.0, "DD-PBE0": -2.98, "r²SCAN": -3.12, "PBEsol": -0.3}, "principal_values_in_HSE06_MHz": [-7.95, 1.08, 1.01], "axis_of_b_in_HSE06": "0.06 0.95 -0.30", "quadrupole_coupling_eQVzz/h_MHz": {"HSE06": 3.81, "DD-PBE0": 3.81, "r²SCAN": 3.85, "PBEsol": 3.12}, "η_in_HSE06": 0.69}, {"nucleus": "⁶⁷Zn", "count": 4, "place_Å": "0.84 2.48 1.28", "from_the_nearest_atom_with_the_most_spin_Å": 2.04, "neighbours": "5 O at 1.96 to 2.20 Å", "spin_on_each_atom": {"HSE06": -0.002, "DD-PBE0": -0.001, "r²SCAN": 0.009, "PBEsol": 0.025}, "spin_in_its_sphere_in_HSE06": {"s": -0.003, "p": -0.005, "d": 0.006}, "isotropic_a_MHz": {"HSE06": -6.82, "DD-PBE0": -6.75, "r²SCAN": -8.18, "PBEsol": -7.81}, "axial_b_MHz": {"HSE06": -0.35, "DD-PBE0": -0.35, "r²SCAN": -0.75, "PBEsol": -1.27}, "principal_values_in_HSE06_MHz": [-7.51, -6.63, -6.31], "axis_of_b_in_HSE06": "1.00 -0.07 0.03", "quadrupole_coupling_eQVzz/h_MHz": {"HSE06": 12.1, "DD-PBE0": 12.2, "r²SCAN": 10.0, "PBEsol": 7.75}, "η_in_HSE06": 0.46}, {"nucleus": "¹¹⁵In", "count": 4, "place_Å": "2.48 -0.48 -4.36", "from_the_nearest_atom_with_the_most_spin_Å": 4.62, "neighbours": "6 O at 2.15 to 2.21 Å", "spin_on_each_atom": {"HSE06": 0.0, "DD-PBE0": 0.0, "r²SCAN": 0.0, "PBEsol": 0.0}, "isotropic_a_MHz": {"HSE06": -6.71, "DD-PBE0": -6.49, "r²SCAN": -11.3, "PBEsol": -9.96}, "axial_b_MHz": {"HSE06": 0.23, "DD-PBE0": 0.23, "r²SCAN": 0.18, "PBEsol": 0.22}, "principal_values_in_HSE06_MHz": [-6.99, -6.91, -6.24], "axis_of_b_in_HSE06": "0.79 -0.31 -0.52", "quadrupole_coupling_eQVzz/h_MHz": {"HSE06": 156, "DD-PBE0": 156, "r²SCAN": 149, "PBEsol": 152}, "η_in_HSE06": 0.58}, {"nucleus": "⁶⁹Ga", "count": 4, "place_Å": "-0.83 3.34 -1.24", "from_the_nearest_atom_with_the_most_spin_Å": 3.8, "neighbours": "5 O at 1.86 to 2.20 Å", "spin_on_each_atom": {"HSE06": 0.0, "DD-PBE0": 0.0, "r²SCAN": 0.0, "PBEsol": 0.0}, "spin_in_its_sphere_in_HSE06": {"d": 0.001}, "isotropic_a_MHz": {"HSE06": -3.04, "DD-PBE0": -2.96, "r²SCAN": -4.19, "PBEsol": -4.05}, "axial_b_MHz": {"HSE06": 0.21, "DD-PBE0": 0.21, "r²SCAN": 0.13, "PBEsol": 0.14}, "principal_values_in_HSE06_MHz": [-3.45, -3.05, -2.62], "quadrupole_coupling_eQVzz/h_MHz": {"HSE06": 13.2, "DD-PBE0": 13.2, "r²SCAN": 12.7, "PBEsol": 12.0}, "η_in_HSE06": 0.56}], "agreement_between_methods": {"about": "Each is against HSE06. The overlap is 1 − Σ|s − s′|/Σ(|s| + |s′|) over all atoms, and is 1 where their spins are the same. The counts and the mean are over the shells above that have a principal value of 5 MHz or more in HSE06, and the mean is of the changes' sizes, in the principal value whose axis lies nearest to that of HSE06's largest. DD-PBE0 has nearly HSE06's share of exact exchange in this host, so their agreement is little test.", "DD-PBE0": {"overlap_of_the_atoms'_spins": 1.0, "shells_with_the_same_sign_of_a": "7 of 7", "same_strongest_shell": true, "mean_change_in_the_largest_principal_value_percent": 1}, "r²SCAN": {"overlap_of_the_atoms'_spins": 0.83, "shells_with_the_same_sign_of_a": "7 of 7", "same_strongest_shell": true, "mean_change_in_the_largest_principal_value_percent": 37}, "PBEsol": {"overlap_of_the_atoms'_spins": 0.66, "shells_with_the_same_sign_of_a": "6 of 7", "same_strongest_shell": true, "mean_change_in_the_largest_principal_value_percent": 56}}, "host_crystal": {"space_group": "P2/m", "primitive_cell_Å": ["6.6346 0.0248 0.0275", "-1.6479 2.8543 0.0000", "1.6985 0.9806 8.6074"], "supercell_matrix": [[-2, -3, 1], [0, 3, -1], [-1, -3, -1]], "nearest_image_Å": 13.2}, "run_times": ["a rough start in PBEsol or PBEsol+U, an HSE06 relaxation, and the couplings in HSE06 and then in the three other methods, in VASP (168 atoms): 7,616 s on 32 vCPUs (AMD EPYC)."]}